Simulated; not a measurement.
{"series": "TiCl*, on the clean faces of conductors", "what_changes": "the face", "about": "These values are gathered from the members' own records, and the series may have further members that aren't given here. A pair of members is compared in the methods that have both. The methods disagree on it if two put it in opposite orders, each by more than any stated margin, and it's otherwise too close to tell if one is within that margin. Signs are counted likewise. A percentage is null where the mean size is within the margin. Agreement between methods doesn't show that they're right.", "quantities": [{"quantity": "the energy of Ti(solid) + HCl(g) → TiCl* + 0.5 H2(g), in eV", "methods_and_checks": ["Plane-wave PAW DFT. rev-vdW-DF2 made the structures and vibrations, from starts that learned potentials proposed, and r²SCAN+rVV10, optB88-vdW and RPBE are single points on those structures. optB88-vdW is close kin to rev-vdW-DF2, so their agreement shows little, and RPBE has no dispersion, so it binds large fragments too weakly. A star marks what is adsorbed. Each fragment is alone in its cell on a clean face, where a film that grows is crowded and rough. Energies are electronic, with no zero-point energy unless they say so. Against 9 binding energies of H, O and small molecules on Ru, Rh and Ir, derived from measurements, the mean absolute error was 0.33 eV (29% of the mean size) in rev-vdW-DF2, 0.49 (43%) in r²SCAN+rVV10, 0.33 (29%) in optB88-vdW and 0.29 (25%) in RPBE. In rev-vdW-DF2, all of them were too strong. RPBE's error is mostly that of NH₃ and two alkanes, which it binds too weakly or not at all. In rev-vdW-DF2, 7 differences between them of over 0.2 eV (0.61 on average) were 25% off, and 100% had the right sign. So rev-vdW-DF2 missed our pass mark (0.2 eV and 25%, with differences under 50% off and 85% right in sign). Trends between faces are barely tested. No measured case had a halogen, a precursor or a large ligand, or was on Mo or a compound. In all 26 whole reactions that were checked against tabulated enthalpies (of metal halides, carbonyls and RuO₄), all four methods put the way from the gaseous precursor to the film too far uphill, by a mean 1.6 to 1.9 eV a molecule (47% to 57% of the mean size). Their spread doesn't show this error, and how it's shared among the steps is unknown."], "members": [{"member": "Al₃Ti(110)", "rev-vdW-DF2": -1.54, "r²SCAN+rVV10": -1.92, "optB88-vdW": -1.62, "RPBE": -1.53}, {"member": "C49-TiSi₂(021)", "rev-vdW-DF2": -2.64, "r²SCAN+rVV10": -2.85, "optB88-vdW": -2.69, "RPBE": -2.41}, {"member": "C54-TiSi₂(111)", "rev-vdW-DF2": -2.38, "r²SCAN+rVV10": -2.52, "optB88-vdW": -2.45, "RPBE": -2.18}, {"member": "C54-TiSi₂(131)", "rev-vdW-DF2": -2.37, "r²SCAN+rVV10": -2.55, "optB88-vdW": -2.45, "RPBE": -2.01}, {"member": "TiN(100)", "rev-vdW-DF2": -0.59, "r²SCAN+rVV10": -0.87, "optB88-vdW": -0.77, "RPBE": -0.1}, {"member": "TiSi(210)", "rev-vdW-DF2": -1.4, "r²SCAN+rVV10": -1.66, "optB88-vdW": -1.47, "RPBE": -1.09}, {"member": "Ti₅Si₃(0001)", "note": "It has no spin in r²SCAN+rVV10, which would make the slab a stronger magnet. Its energy includes rev-vdW-DF2's change with spin less the clean slab's, of -0.07 eV.", "rev-vdW-DF2": -2.43, "r²SCAN+rVV10": -2.54, "optB88-vdW": -2.46, "RPBE": -2.08}, {"member": "γ-TiAl(110)", "note": "It has a moment, but r²SCAN+rVV10 would make the whole slab a magnet. So that method ran without spin, and its energy includes rev-vdW-DF2's change with spin, of -0.03 eV.", "rev-vdW-DF2": -1.64, "r²SCAN+rVV10": -1.76, "optB88-vdW": -1.74, "RPBE": -1.58}], "agreement": {"margin": 0.05, "all methods but RPBE": {"on_each_member's_sign": {"agree": 8, "disagree": 0}, "on_each_pair's_order": {"agree": 24, "disagree": 1, "too_close_to_tell": 3}}, "all methods": {"on_each_member's_sign": {"agree": 8, "disagree": 0}, "on_each_pair's_order": {"agree": 24, "disagree": 1, "too_close_to_tell": 3}}, "r²SCAN+rVV10 against rev-vdW-DF2": {"on_each_member's_sign": {"agree": 8, "disagree": 0}, "on_each_pair's_order": {"agree": 24, "disagree": 1, "too_close_to_tell": 3}, "mean_difference": -0.21, "mean_absolute_difference_as_percent_of_the_mean_size": 11.2, "mean_absolute_difference_in_changes_between_members_as_percent_of_their_mean_size": 13.5}, "optB88-vdW against rev-vdW-DF2": {"on_each_member's_sign": {"agree": 8, "disagree": 0}, "on_each_pair's_order": {"agree": 25, "disagree": 0, "too_close_to_tell": 3}, "mean_difference": -0.0825, "mean_absolute_difference_as_percent_of_the_mean_size": 4.4, "mean_absolute_difference_in_changes_between_members_as_percent_of_their_mean_size": 5.9}, "RPBE against rev-vdW-DF2": {"on_each_member's_sign": {"agree": 8, "disagree": 0}, "on_each_pair's_order": {"agree": 25, "disagree": 0, "too_close_to_tell": 3}, "mean_difference": 0.251, "mean_absolute_difference_as_percent_of_the_mean_size": 13.4, "mean_absolute_difference_in_changes_between_members_as_percent_of_their_mean_size": 23.7}}}]}